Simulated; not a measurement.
{"formula": "AgTaF6", "space_group": "R-3", "property": "elastic stiffness", "method": {"name": "r²SCAN, from the stresses under strains of about 1% with the atoms relaxed, at 0 K", "program": "dft", "known_error": "In our tests of r²SCAN on semiconductors and insulators without moments, the bulk modulus was typically 6% from the measured one (167 crystals), and the shear modulus 4%, mostly too high (57)."}, "notes": ["The constants are the independent ones, in Voigt's notation, with x along a and y in the plane of a and b.", "The first three moduli are a polycrystal's, as Hill's means of Reuss's and Voigt's bounds, and they give the sound speeds and the Debye temperature. The hydrostatic bulk modulus is a single crystal's, in the limit of zero pressure. The minimum conductivity is Cahill's estimate of what vibrations alone would carry in the same solid fully disordered, at high temperature, and isn't the crystal's.", "An elastically stable crystal can still have unstable vibrations.", "The values leave out spin–orbit coupling.", "The remaining notes are on the crystal's structure and ground state.", "r²SCAN puts Cu's and Ag's filled d levels too high, so such a compound's gap is typically 1 to 2 eV too narrow, and can close.", "With spin–orbit coupling a gap in r²SCAN is usually too narrow, so it needn't be nearer the real one than the gap without."], "caution": "Some of these results are doubtful; see the notes after them.", "structure": {"cell": {"a": 5.273, "c": 16.139}, "sites": [["Ag", "3a", 0, 0, 0], ["Ta", "3b", 0, 0, 0.5], ["F", "18f", 0.0003, 0.2944, 0.5689]], "relaxed_in": "r²SCAN", "starting_structure": "a calculated one from the Alexandria database"}, "values": {"bulk_modulus_GPa": 10.9, "shear_modulus_GPa": 5.3, "young_modulus_GPa": 13.6, "poisson_ratio": 0.29, "elastically_stable": true, "elastic_constants_GPa": {"C11": 17.6, "C12": 3.4, "C13": 10.3, "C33": 19.4, "C44": 10.9, "C14": -5.8, "C15": -4.4}, "density_g_per_cm3": 5.16, "hydrostatic_bulk_modulus_GPa": 10.5, "bulk_modulus_bounds_GPa": [10.5, 11.4], "shear_modulus_bounds_GPa": [2.7, 7.8], "universal_anisotropy_index": 9.4, "bulk_over_shear_modulus": 2.08, "young_moduli_along_x_y_z_GPa": [6.2, 6.2, 9.3], "linear_compressibilities_along_x_y_z_per_TPa": [46.6, 46.6, 2.05], "longitudinal_sound_speed_km_per_s": 1.87, "transverse_sound_speed_km_per_s": 1.01, "mean_sound_speed_km_per_s": 1.13, "debye_temperature_K": 133, "minimum_lattice_thermal_conductivity_W_per_m_K": 0.34}, "ground_state": {"method": "r²SCAN", "program": "dft", "energy_above_hull_meV_per_atom": 6, "magnetic_order": "none"}, "notes_on_the_results": {"notes": ["The crystal is so anisotropic that its polycrystal's shear modulus, and what follows from that, is only a rough guide.", "The remaining notes are on the crystal's structure and ground state.", "The crystal lies 6 meV per atom above another structure of this formula, a measured one (COD 1509333) in space group P4_2/mcm."]}, "run_times": {"this_property": ["r²SCAN relaxation in a fixed cell for the elastic constants, 5 runs (8 atoms, 196 k-points): from 3 s (1 step) to 57 s (4 steps) on 16 vCPUs, summing to 91 s."]}}